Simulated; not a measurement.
{"formula": "Bi12GeO20", "space_group": "I23", "property": "the electronic and static permittivities, Born charges and optical vibrations at Γ", "method": {"name": "the dielectric response, starting from the crystal as relaxed in r²SCANh", "program": "our DFT code", "run_in": "r²SCANh", "by_quantity": ["birefringence: r²SCANh, of the electrons alone, at long wavelengths; in size", "refractive index: r²SCANh, of the electrons alone, at long wavelengths"], "in_general": "Perturbation theory gives the electronic permittivity and, except in most magnets, the Born charges. Where it can't take the ground state's functional, another stands in. Harmonic vibrations give the ions' part. Against measurements, r²SCAN's electronic permittivity was typically 5% off (HSE06's 2%), at worst 31% high or 66% low, and the top frequency 3%. Across 120 crystals, r²SCAN's static permittivity was typically 4% off below 20, and 21% above. Our DFT code gives the electrons' response and force constants. A repeat uses VASP. Our own scripts take slopes where runs give only forces or Berry phases, impose symmetry and sum rules, find the modes, and apply Gonze and Lee's formulas.", "caveats": ["Our DFT code calculated the response to a field and the vibrations at Γ by perturbation theory in r²SCANh, for the relaxed crystal. The force constants come from a coarser k-mesh than usual, and are corrected by the change that r²SCAN shows between the two. The field's k-mesh was a little too coarse. So the response is corrected by two thirds of the change that r²SCAN shows from that mesh to a converged one, since HSE06's electronic permittivity changed by about that share in our tests."]}, "structure": {"cell": {"a": 10.17}, "sites": [["Bi", "24f", 0.0169, 0.1762, 0.6814], ["Ge", "2a", 0, 0, 0], ["O", "8c", 0.1002, 0.1002, 0.1002], ["O", "8c", 0.3055, 0.3055, 0.3055], ["O", "24f", 0.0134, 0.3658, 0.2526]], "relaxed_in": "r²SCANh", "starting_structure": "a measured one from the Crystallography Open Database"}, "values": {"electronic_permittivity": 5.36, "static_permittivity": 38.6, "refractive_index": 2.316, "birefringence": 0, "lowest_optical_vibration_at_Γ_in_cm⁻¹": 44, "highest_vibration_at_Γ_without_the_longitudinal_shift_in_cm⁻¹": 725, "highest_vibration_at_Γ_with_the_longitudinal_shift_in_cm⁻¹": 725}, "notes_on_the_results": {"notes": ["Our DFT code calculated the response to a field and the vibrations at Γ by perturbation theory in r²SCANh, for the relaxed crystal. The force constants come from a coarser k-mesh than usual, and are corrected by the change that r²SCAN shows between the two. The field's k-mesh was a little too coarse. So the response is corrected by two thirds of the change that r²SCAN shows from that mesh to a converged one, since HSE06's electronic permittivity changed by about that share in our tests. Uncorrected, its mean is 5.26.", "Electronic permittivity ε∞, with the ions held: 5.36. Well below the gap and above the vibrations, the mean gives a refractive index of 2.316.", "Born charges in e, as means over directions: Bi +4.26 (principal values +3.36, +4.38 and +5.05), Ge +3.27, O1 −2.64, O2 −2.83 (principal values −3.61, −3.61 and −1.26), O3 −2.71 (principal values −4.06, −2.53 and −1.56).", "Static permittivity, with the ions free and the cell held: 38.6. Of the 33.2 that the ions add to the mean, 7.36 comes from the vibration at 99 cm⁻¹ (kinetic energy 79% Bi and 17% O), 5.84 from that at 44 cm⁻¹ (92% Bi) and 4.57 from that at 104 cm⁻¹ (60% Bi, 27% O and 13% Ge). The polar vibrations' mean frequency, weighted by what each adds and taken over inverse squares, is 74 cm⁻¹.", "Optical vibrations at Γ, without the longitudinal shift, run from 44 to 725 cm⁻¹, and number 96. The lowest one's kinetic energy is 92% Bi, and the highest one's 100% O. With the field that a long polar wave brings, the polar vibrations reach 703 cm⁻¹ at most, so the highest frequency is still the 725 of one that isn't polar."]}, "run_times": {"this_calculation": ["Our DFT code, r²SCANh DFPT Γ-point phonons with their ground state (33 atoms, 2×2×2 k-mesh): 19 min on 32 vCPUs (AMD EPYC).", "Our DFT code, r²SCAN DFPT Γ-point phonons with their ground state, 2 runs (33 atoms): 10 min (2×2×2 k-mesh) and 11 min (3×3×3 k-mesh) on 16 vCPUs.", "Our DFT code, r²SCANh single point (33 atoms, 2×2×2 k-mesh): 42 s on 16 vCPUs (AMD EPYC).", "Our DFT code, r²SCANh DFPT permittivity and Born charges with their ground state (33 atoms, 2×2×2 k-mesh): 5.9 min on 32 vCPUs (Intel Xeon).", "Our DFT code, r²SCAN DFPT permittivity and Born charges with their ground state, 2 runs (33 atoms): 78 s (2×2×2 k-mesh) and 3.0 min (3×3×3 k-mesh, 4×4×4 k-mesh for the field's response in a reduced basis) on 16 vCPUs.", "Together these used 21 vCPU-hours."]}}